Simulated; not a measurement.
{"formula": "Mg5AgIn8", "space_group": "I-4", "property": "relaxed structure and formation energy", "method": {"name": "r²SCAN", "program": "dft", "known_error": "On alloys and other crystals with few anions or none in our tests, it missed measured formation enthalpies by 0.05 eV per atom and volumes by 1.5% on average. Its competing phases and elements may have used any of our builds. Put on one zero, their energies agreed within 0.13 meV per atom in nine of ten, but about one magnetic run in fifty ended in another state."}, "notes": ["A learned potential took the relaxation's first steps, and DFT finished it. No distortion of lower symmetry was looked for, except any that an order of spins or orbitals brings, so the crystal may be unstable against one.", "The hull is built from a list of measured and predicted phases of these elements, in the same method. Most of those were relaxed by a learned potential and then loosely by DFT, which in a few left the potential's cell as it was.", "In our tests the cohesive energies of 22 transition metals missed by 0.4 eV per atom on average, and a compound carries its elements' errors in proportion.", "The states at the Fermi level are averaged over about 0.1 eV.", "A label such as Mg1 counts that element's sites, in the structure's order.", "The formation energy is relative to hcp Mg, fcc Ag and tetragonal In.", "Our list of phases has no other structure of this formula, so none was compared."], "values": {"formation_energy_eV_per_atom": -0.046, "energy_above_hull_meV_per_atom": 75, "cohesive_energy_eV_per_atom": 2.23, "band_gap_eV": 0.0, "states_at_fermi_level_per_eV_per_atom": 0.34, "unenhanced_sommerfeld_coefficient_mJ_per_K2_per_mol_of_atoms": 0.81, "density_g_per_cm3": 5.68, "volume_Å3_per_atom": 23.95, "magnetic_order": "none", "dimensions_of_bonding": 3, "is_polar": false, "nearest_neighbours_Å": {"Ag–In": 2.85, "Mg–In": 2.97}, "neighbours": {"Mg1": "8 In (4 at 3.02 and 4 at 3.22 Å)", "Mg2": "8 In at 2.97 to 3.29 Å and 2 Mg at 3.20 Å", "Ag": "8 In (4 at 2.85 and 4 at 3.05 Å)", "In1": "1 Ag at 3.05 Å, 4 In (1 at 3.13, 1 at 3.16 and 2 at 3.23 Å) and 5 Mg at 3.18 to 3.29 Å", "In2": "1 Ag at 2.85 Å, 5 Mg at 2.97 to 3.08 Å and 3 In (1 at 3.16 and 2 at 3.23 Å)"}, "lowest_mixture_of_other_formulas": [{"formula": "Mg3In4", "space_group": "Cmmm", "share_of_atoms": 0.429, "formation_energy_eV_per_atom": -0.123, "structure_is_by_analogy": true}, {"formula": "Mg2In5", "space_group": "P4/mbm", "share_of_atoms": 0.357, "formation_energy_eV_per_atom": -0.096, "structure_is_by_analogy": true}, {"formula": "MgAgIn", "space_group": "P-62m", "share_of_atoms": 0.214, "formation_energy_eV_per_atom": -0.159, "structure_is_from": "Alexandria"}], "energy_above_that_mixture_meV_per_atom": 75}, "structure": {"cell": {"a": 8.789, "c": 8.682}, "sites": [["Mg", "2a", 0, 0, 0], ["Mg", "8g", 0.1149, 0.3076, 0.6592], ["Ag", "2c", 0, 0.5, 0.25], ["In", "8g", 0.0625, 0.167, 0.324], ["In", "8g", 0.1144, 0.3236, 1.0006]], "relaxed_in": "r²SCAN", "before_relaxation": {"source": "a calculated one from the Alexandria database", "space_group": "I-4", "cell": {"a": 8.721, "c": 9.114}, "sites": [["Mg", "2a", 0, 0, 0], ["Mg", "8g", 0.1172, 0.2936, 0.6681], ["Ag", "2c", 0, 0.5, 0.25], ["In", "8g", 0.0664, 0.17, 0.3319], ["In", "8g", 0.0974, 0.3268, 0.998]]}}, "notes_on_the_results": {"notes": ["No moments survive from a start with parallel spins."]}, "run_times": {"relaxation_and_ground_state": ["The learned potential PET-MAD, first guess at the structure, which DFT may not use (14 atoms): 12 s on 4 vCPUs (Intel Xeon).", "r²SCAN single point, 3 runs (14 atoms): from 10 s (96 k-points, light settings) to 34 s (96 k-points, spin-polarised, light settings) on 4 vCPUs, summing to 66 s.", "r²SCAN single point (14 atoms, 256 k-points): 16 s on 16 vCPUs (AMD EPYC).", "r²SCAN relaxation, 2 runs (14 atoms): 17 s (108 k-points, 6 steps) and 25 s (256 k-points, 5 steps) on 16 vCPUs.", "r²SCAN single point with band energies (14 atoms, 192 k-points, bands at 130 k-points): 24 s on 16 vCPUs (AMD EPYC).", "Together these used 27 vCPU-minutes."]}}